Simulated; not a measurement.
{"formula": "Mg2SnS4", "space_group": "Pnma", "property": "point defect", "of": {"defect": "N on S's site", "site": ["S", "4c", 0.4078, 0.25, 0.3036]}, "method": {"name": "HSE06 supercell at one k-point, with the atoms held where r²SCAN left them after a search in PBEsol, and corrected for its size", "program": "VASP 6.6.1, with our DFT code for the band gap and the permittivities, and pydefect 0.10.1 for the correction", "known_error": "Only two deep acceptors' levels were checked, which were 0.06 and 0.13 eV deeper than measured; it binds localised holes less deeply than our study in r²SCAN, by up to 2 eV in the widest gaps."}, "notes": ["Only the nearest neighbours are listed, so longer bonds may be left out.", "The remaining notes are on the crystal's structure and ground state.", "The gap in r²SCAN is typically 20 to 30% too narrow, by our tests."], "caution": "Some of these results are doubtful; see the notes after them.", "values": {"host_band_gap_eV": 3.24, "stable_charges": [3, -1], "transition_levels": [{"charges": "+3/-1", "above_valence_band_eV": 0.73, "below_conduction_band_eV": 2.51}]}, "structure": {"cell": {"a": 13.011, "b": 7.541, "c": 6.242}, "sites": [["Mg", "4a", 0, 0, 0], ["Mg", "4c", 0.2306, 0.25, 0.4987], ["Sn", "4c", 0.41, 0.25, 0.9247], ["S", "4c", 0.0752, 0.25, 0.7511], ["S", "4c", 0.4078, 0.25, 0.3036], ["S", "8d", 0.1683, 0.5041, 0.2428]], "relaxed_in": "r²SCAN", "starting_structure": "a calculated one from the Materials Project"}, "ground_state": {"method": "r²SCAN", "program": "our DFT code", "energy_above_hull_meV_per_atom": 10, "magnetic_order": "none"}, "notes_on_the_results": {"notes": ["Charges from +3 to −1 were calculated, in a supercell of 56 atoms whose images lie 9.8 Å apart. There, at one mean-value k-point, away from Γ, VASP relaxed 20 defect structures with PBEsol, and then, with r²SCAN, the best at each charge that the defect held. A relaxation stops, often at its first step in the second functional, once it is predicted to gain under 4 meV more in the first or 8 meV in the second, and that gain is counted. One that runs out of steps may have up to 50 meV left. The size correction (after Kumagai and Oba) uses a static permittivity of 9.5 to 10.8 by axis. Of three sites it is on the one that is lowest at a charge of −1, by 0.37 and 0.49 eV in PBEsol. Its other charges were started only there, and on another site its levels may differ.", "VASP then ran HSE06 on five of the defect's structures and on the perfect cell, with the atoms held. Those are the states that were stable in r²SCAN or might become so, and the hybrid hasn't tested any other charge. The valence-band top is the perfect cell's highest level, moved by r²SCAN's step from its k-point to the true top, and the gap of 3.2 eV is HSE06's by our DFT code. These values leave out spin–orbit coupling, which hardly changes the ground state's gap.", "As the Fermi level rises through the gap, the defect's charge goes from +3 to −1. (+3/−1) lies 0.73 eV above the valence-band top and 2.51 eV below the conduction-band bottom. It takes more than one electron at once (negative U), and there the charge +2 lies 0.52 eV higher, +1 lies 0.44 eV higher and 0 lies 0.10 eV higher.", "Counting from the valence-band top, the study from r²SCAN's energies, in the same gap, has (+3/0) at 0.60 eV; (0/−1) at 0.85 eV. That study's energy at a charge of 0 isn't plain r²SCAN's, whose self-interaction tends to spread a carrier. The trapped hole's energy is taken from its orbital, as calculated in the same structure without that carrier.", "At a charge of −1, it has 1 Sn at 2.01 Å and 3 Mg at 2.12 to 2.15 Å, where S had 1 Sn at 2.37 Å and 3 Mg at 2.55 to 2.61 Å. At a charge of +3, it has 1 S at 1.71 Å, 2 Mg at 2.16 to 2.26 Å and 1 Sn at 2.16 Å, where S had 1 Sn at 2.37 Å and 3 Mg at 2.55 to 2.61 Å (of which 1 Mg is now 3.68 Å away), and lies 0.5 Å off the site, and one S atom has moved 2.1 Å towards the defect's site, and two S have formed a bond of 2.10 Å.", "With self-interaction taken out, the study in r²SCAN traps a hole 0.85 eV from the valence-band top, at a charge of 0. Methods can differ by half an eV or more on such a carrier, even on one structure.", "HSE06 often makes so wide a gap too narrow, by a few tenths of an eV or, in the widest, by over 2 eV, so levels may lie further from one edge or both than is given, and one just inside the true gap may be missed."]}, "run_times": {"this_property": ["Our DFT code, r²SCAN single point (28 atoms, 18 k-points): 11 s on 4 vCPUs (AMD EPYC).", "Our DFT code, HSE06 single point (28 atoms, 18 k-points): 98 s on 32 vCPUs (Intel Xeon).", "Our DFT code, r²SCAN single point with band energies (28 atoms, 32 k-points, bands at 4 k-points): 16 s on 4 vCPUs (AMD EPYC).", "Our DFT code, r²SCAN DFPT Γ-point phonons, permittivity and Born charges with their ground state (28 atoms, 24 k-points, further k-points of its own for the field's response): 2.8 min on 16 vCPUs (AMD EPYC).", "pydefect, finite-size charge corrections, 34 runs: 2 to 3 s each on 4 vCPUs, summing to 74 s.", "Its runs, timed or not, include those on the perfect crystal, and the semilocal search for the defect's structures."]}}